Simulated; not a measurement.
{"step": "RhH* → Rh* + H*", "face": "MnP-type RhSi(011)", "about": "Part of a network of reactions for the thermal atomic layer deposition of RhSi on itself. The slab was cut from the crystal at rev-vdW-DF2's lattice (a = 5.570, b = 3.107, c = 6.393 Å), and is 7.0 Å thick, with its lowest 50% of atoms held and Si outermost. In rev-vdW-DF2 it had the lowest surface energy of 38 endings of 9 low-index faces that aren't polar, each in its smallest cell, at chemical potentials midway between those of the film's equilibria with its two neighbouring solids. In rev-vdW-DF2's tests of this slab with Cl, CO and an adatom, a finer k-mesh than the energies' moved an energy of adsorption by up to 0.02 eV (1.2%), and more held layers by 0.05 eV (3.8%), where the percentages are of those energies' mean size. The film is taken to be this form of the crystal, though it may grow in another, or be amorphous.", "method": "Plane-wave PAW DFT in our DFT code. rev-vdW-DF2 made the structures and vibrations, from starts that learned potentials proposed, and r²SCAN+rVV10, optB88-vdW and RPBE are single points on those structures. optB88-vdW is close kin to rev-vdW-DF2, so their agreement shows little, and RPBE has no dispersion, so it binds large fragments too weakly. A star marks what is adsorbed. Each fragment is alone in its cell on a clean face, where a film that grows is crowded and rough. Energies are electronic, with no zero-point energy unless they say so. The slab is Rh48Si48, with its lowest 48 atoms held, in a cell of 1.58 nm² by 22.5 Å, with a dipole correction. Its k-mesh is 2×2 shifted for structures and 2×2 shifted for energies, which are extrapolated from a Gaussian smearing of 0.2 eV. Each energy had a search for lower electronic states. rev-vdW-DF2's also tested for a magnet, and the other methods have spin only where it found one. Wavenumbers are with the slab held still, so by the reduced mass the stretch of a bond to one of its atoms is too low, by up to about half where that atom is much the lighter. Reactants and products are each at their lowest found, and apart, from runs that aren't among those timed here. Atoms count as bonded within 1.22 times the sum of their covalent radii plus 0.1 Å, and hollows of different stacking aren't told apart.", "search": "The learned potential PET-MAD began 18 scans and 40 guesses with the bonds half made, and refined the lowest, which it also tried at 24 other places. Another learned potential climbed from 32 copies of the lowest tops. DFT tried 4 of the lowest paths, and a lower one may exist. Moves between sites and conformers are taken to be faster than the step. One calculator jumped between all these structures, which is the likely cause of any warning on its trajectory's energy.", "known_errors": ["Against 15 barriers of small molecules on Ru, Rh, Ir and NiAl, derived from measurements (three are those of functionals that match molecular beams, one of them RPBE), the mean absolute error was 0.41 eV (46% of the mean size) in rev-vdW-DF2, 0.50 (55%) in r²SCAN+rVV10, 0.35 (39%) in optB88-vdW and 0.16 (18%) in RPBE. On average rev-vdW-DF2 put the 7 from the gas 0.56 eV (77%) too low, the 5 splittings on the surface 0.29 eV (31%) too low and the 3 recombinations 0.28 eV (22%) too high. In rev-vdW-DF2, 29 differences between them of over 0.2 eV (0.87 on average) were 58% off, and 86% had the right sign. So rev-vdW-DF2 missed our pass mark (0.2 eV and 25%, with differences under 50% off and 85% right in sign). RPBE met it. Trends between faces are barely tested. No measured case had a halogen, a precursor or a large ligand, or was on Mo or a silicide.", "In all 26 whole reactions that were checked against tabulated enthalpies (of metal halides, carbonyls and RuO₄), all four methods put the way from the gaseous precursor to the film too far uphill, by a mean 1.6 to 1.9 eV a molecule (47% to 57% of the mean size). Their spread doesn't show this error, and how it's shared among the steps is unknown.", "A random 162 steps were searched again on PET-MAD alone, about three times as hard and from another seed. In rev-vdW-DF2 its top was over 0.1 eV lower (about 14% of a typical barrier) in 24, and that much higher in 11. Only 10 of the lower ones were converged saddles that lead to the products, and those were at most 0.5 eV lower.", "As a test of the program alone, VASP made r²SCAN+rVV10 single points on the same structures for 1099 steps of smaller fragments without spin. Its barriers differed from our DFT code's by a mean 0.004 eV (0.6% of their mean size), and by at most 0.03."], "outcome": "The top is a saddle that was converged on DFT's forces, with a negative curvature along its mode. DFT relaxations from its two sides gave the structures before and after it. Those could stop at 0.05 eV/Å, so either may be a shelf and no true minimum.", "top_above_the_reactants_eV": {"rev-vdW-DF2": 0.64, "r²SCAN+rVV10": 0.74, "optB88-vdW": 0.59, "RPBE": 0.56, "range": "0.18 eV, 28% of their mean size (0.15 eV without RPBE)"}, "reaction_energy_eV": {"rev-vdW-DF2": 0.18, "r²SCAN+rVV10": 0.2, "optB88-vdW": 0.1, "RPBE": 0.07, "range": "0.13 eV, 95% of their mean size (0.10 eV without RPBE)", "signs": "agree"}, "rates": {"about": "By transition-state theory, at kT/h over the highest in free energy of the top and the two sides, with no tunnelling, diffusion or count of equivalent paths. Where two fragments meet, a constant is per site, and is to be multiplied by both coverages. The adsorbate's atoms vibrate harmonically on a rigid slab, with imaginary modes and those under 50 cm⁻¹ raised to that, which understates the entropy of what is loosely bound.", "°C": [200, 300, 400], "forward": {"rev-vdW-DF2_zero_point_change_to_the_top_eV": -0.03, "rev-vdW-DF2_prefactor_over_the_top_at_300_°C_per_s": "9.4e+12", "log10_rate_constant_per_s": {"rev-vdW-DF2": [6.3, 7.5, 8.4], "r²SCAN+rVV10": [5.4, 6.7, 7.7], "optB88-vdW": [6.9, 8.0, 8.8], "RPBE": [7.2, 8.3, 9.0], "range": [1.8, 1.6, 1.3], "range_without_RPBE": [1.5, 1.3, 1.1]}}, "backward": {"rev-vdW-DF2_zero_point_change_to_the_top_eV": -0.06, "rev-vdW-DF2_prefactor_over_the_top_at_300_°C_per_s": "8.4e+12", "log10_rate_constant_per_s": {"rev-vdW-DF2": [8.6, 9.4, 9.9], "r²SCAN+rVV10": [7.8, 8.7, 9.4], "optB88-vdW": [8.2, 9.1, 9.7], "RPBE": [8.3, 9.2, 9.8], "range": [0.8, 0.7, 0.5], "range_without_RPBE": [0.8, 0.7, 0.5]}}}, "in_rev-vdW-DF2": {"apart": {"RhH*": "Rh to 4 Rh and 2 Si; H to 1 Rh", "Rh*": "Rh to 4 Rh and 2 Si", "H*": "H to 1 Si"}, "along_the_path": {"before": {"eV_against_the_top_on_the_structures_mesh": -0.61, "parting_Rh1–H2_Å": 1.69, "bonded": "Rh to 4 Rh and 2 Si; H to 1 Rh"}, "top": {"eV_against_the_top_on_the_structures_mesh": 0.0, "parting_Rh1–H2_Å": 3.46, "bonded": "Rh to 4 Rh and 2 Si; H to 1 Rh and 1 Si"}, "after": {"eV_against_the_top_on_the_structures_mesh": -0.43, "parting_Rh1–H2_Å": 4.6, "bonded": "Rh to 4 Rh and 2 Si; H to 1 Si"}}, "at_the_top": {"bonds_to_the_slab_Å": {"Rh1–Si(s)": [2.23, 2.36], "Rh1–Rh(s)": [2.65, 2.7, 2.88, 2.91], "H2–Si(s)": [1.6], "H2–Rh(s)": [2.0]}, "bader_charge_e": -1.11, "bader_charges_e": {"Rh1": -0.61, "H2": -0.5}, "work_function_eV": {"clean": 4.84, "with_it": 4.76}, "d_band_centre_of_the_bonded_atoms_when_clean_eV": -2.06, "largest_move_of_a_slab_atom_Å": 0.31, "wavenumbers_cm-1": "445i 125 152 188 615 1578", "structure_Å": "Rh1 0.00 0.00 0.88; H2 -0.27 3.44 1.20; Si(s) -0.11 0.15 -1.47; Rh(s) -2.41 -0.19 -0.75; Rh(s) 1.99 1.25 -0.79; Rh(s) -0.67 2.29 -0.38; Rh(s) -0.39 -2.19 -0.58; Si(s) 1.85 -1.07 0.25; Si(s) -0.47 4.63 0.15"}}, "run_times": ["a search for a fragment's poses with the learned potential PET-MAD (98 atoms): 158 s on 16 vCPUs (AMD EPYC).", "a search for a step's saddles with the learned potential PET-MAD (98 atoms): 944 s on 16 vCPUs (AMD EPYC).", "rev-vdW-DF2 search for a saddle and its ends in our DFT code, with the learned potential PET-MAD choosing the steps, 2 runs (98 atoms): 456 to 2,117 s each on 16 vCPUs (AMD EPYC, Intel Xeon).", "rev-vdW-DF2 relaxation of a slab in our DFT code (96 atoms): 34 s on 16 vCPUs (AMD EPYC).", "rev-vdW-DF2 single point on a slab in our DFT code, with a search for lower electronic states, 3 runs (96 to 98 atoms): 20 to 224 s each on 16 vCPUs (AMD EPYC).", "r²SCAN+rVV10 single point on a slab in our DFT code, with a search for lower electronic states, 2 runs (96 to 98 atoms): 98 to 115 s each on 16 vCPUs (AMD EPYC).", "optB88-vdW single point on a slab in our DFT code, with a search for lower electronic states, 2 runs (96 to 98 atoms): 34 to 50 s each on 16 vCPUs (AMD EPYC).", "RPBE single point on a slab in our DFT code, with a search for lower electronic states, 2 runs (96 to 98 atoms): 19 to 21 s each on 16 vCPUs (AMD EPYC).", "searches for saddles and their ends with a learned potential, and not DFT (98 atoms): 13 s on one shared H100.", "rev-vdW-DF2 force constants of an adsorbate by finite differences in our DFT code (98 atoms): 1,036 s on 16 vCPUs (Intel Xeon)."]}